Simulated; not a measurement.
{"formula": "Fe2Ta2O7", "space_group": "C2/m", "property": "Bader charges", "method": {"name": "r²SCAN+U (U = 2.5 eV on Fe), with Bader's analysis of the density", "program": "our DFT code", "known_error": "In our tests on over 100 crystals, our DFT code's and VASP's mean charges of an element differed by 0.01 e in the median, and by about 0.3 e at most, in perchlorates, where our DFT code's match a calculation with all the electrons."}, "notes": ["Sites are numbered by element in the order of the structure's list, and are given only where an element's atoms differ by 0.05 e or more.", "A Bader charge is not an oxidation state: in a salt it's usually smaller, and in an alloy it also counts how the atoms share the space.", "Our own script averages the atoms' charges, and gives any maximum of the density on a bond between two like atoms of a non-metal or metalloid to those atoms.", "The values leave out spin–orbit coupling.", "The remaining notes are on the crystal's structure and ground state.", "In our tests on oxides, the gap in r²SCAN with a U missed measured ones by 0.5 eV on average, and was about as often too wide as too narrow.", "r²SCAN+U can choose the wrong magnetic order, or give one to a crystal that really has none."], "caution": "The crystal's structure or ground state is in some doubt; see the notes after the results.", "values": {"mean_charges_e": {"Fe": 1.53, "Ta": 2.92, "O": -1.27}, "charges_of_unlike_sites_e": {"O1": -1.24, "O2": -1.32, "O3": -1.26}, "mean_basin_volumes_Å3": {"Fe": 10.7, "Ta": 10.6, "O": 15.8}}, "structure": {"cell": {"a": 6.547, "b": 8.994, "c": 5.28, "beta": 99.46}, "sites": [["Fe", "4g", 0, 0.3075, 0], ["Ta", "4i", 0.2593, 0, 0.3881], ["O", "2c", 0, 0, 0.5], ["O", "4i", 0.4333, 0, 0.7202], ["O", "8j", 0.2309, 0.1725, 0.1962]], "relaxed_in": "r²SCAN+U (U = 2.5 eV on Fe)", "starting_structure": "a calculated one from the Alexandria database"}, "ground_state": {"method": "r²SCAN+U", "program": "our DFT code", "energy_above_hull_meV_per_atom": 84, "magnetic_order": "antiferromagnetic"}, "notes_on_the_results": {"notes": ["The remaining notes are on the crystal's structure and ground state.", "The lowest calculated mixture of competing phases rests on the fitted energy of Fe, with which that metal's compounds are usually off by 0.1 eV for each of its atoms, and seldom by over 0.3. Alloys and other metal-rich compounds of Fe are left out in r²SCAN+U, and one of them might lower the mixture."]}, "run_times": {"this_property": ["Our DFT code, r²SCAN+U single point with Bader charges (22 atoms, 144 k-points, spin-polarised): 40 s on 16 vCPUs (Intel Xeon)."]}}